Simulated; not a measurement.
{"formula": "Rb2NaZn2F7", "space_group": "I4/mmm", "property": "band gap", "method": {"name": "HSE06, without phonons or spin–orbit coupling, but for the values that name the coupling", "program": "dft"}, "notes": ["HSE06's band edges were sought on its k-mesh, at points where the ground state's bands lie at or near their edges, and where its own levels pointed to a narrower gap. So a place that symmetry doesn't fix is usually taken from those bands, and is only rough.", "Coordinates of k are in the reciprocal axes of the conventional cell."], "values": {"band_gap_eV": 6.37, "gap_type": "indirect", "valence_top_at": "zone-boundary point k = (0.5, 0.5, 0.5)", "conduction_bottom_at": "Γ", "least_direct_gap_eV": 7.8, "least_direct_gap_at": "near k = (0.08, 0.01, 0)", "band_gap_with_spin_orbit_eV": 6.37}, "structure": {"cell": {"a": 4.065, "c": 21.558}, "sites": [["Rb", "4e", 0, 0, 0.1828], ["Na", "2a", 0, 0, 0], ["Zn", "4e", 0, 0, 0.4084], ["F", "2b", 0, 0, 0.5], ["F", "4e", 0, 0, 0.3148], ["F", "8g", 0, 0.5, 0.0878]], "relaxed_in": "r²SCAN", "starting_structure": "a calculated one from the Alexandria database"}, "ground_state": {"method": "r²SCAN", "program": "dft", "energy_above_hull_meV_per_atom": 51, "band_gap_eV": 4.7, "magnetic_order": "none"}, "notes_on_the_results": {"notes": ["Spin–orbit coupling doesn't change the gap in r²SCAN on this structure, and so is taken not to change HSE06's."], "on_the_method": {"known_error": "In our tests on 19 halides to which it gave over 6 eV, HSE06 was 2 eV narrower than the measured gap on average."}}, "run_times": {"this_property": ["HSE06 single point with band energies (12 atoms, 49 k-points, bands at 6 k-points): 13 s on 16 vCPUs (Intel Xeon).", "r²SCAN+SOC single point with band energies (12 atoms, 64 k-points, with a search for the band edges over many further k-points): 12 s on 16 vCPUs (Intel Xeon).", "Together these used 6.7 vCPU-minutes.", "Of these, the runs added for a study of the band edges with spin–orbit coupling (methods run: r²SCAN+SOC) used 3.2 vCPU-minutes.", "A calculation may also rest on runs that weren't added for it."]}}